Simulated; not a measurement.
{"material": "amorphous In₇₉W₁₃Si₈ oxide", "nominal_atomic_percent": {"In": 28.88, "O": 63.44, "Si": 2.93, "W": 4.75}, "how_its_cells_were_made": "The learned potential PET-MAD-S 1.6 cooled 6 melts of about 104 atoms (starting temperature 3000 to 3600 K) at 67 to 80 K/ps, with its pressure corrected to DFT's, to 45% of their starting temperature, and then to 300 K in a few ps. VASP, in r²SCAN+rVV10 without spin, then relaxed each glass's atoms and volume at 0 K. Springs kept the hot anions from pairing. So fast a quench leaves more disorder than a real glass has, and the composition may really crystallise or unmix.", "cells": 6, "density": {"method": "The volume that VASP's r²SCAN+rVV10 gave after the learned potential's quench.", "known_error": "It was 4% from the measured density (root mean square) in 45 oxide glasses and dense films.", "g_per_cm3": 6.55}, "thermal_conductivity": {"method": "Calculated by the harmonic theory of Allen and Feldman, in r²SCAN+rVV10 without spin, by our plane-wave PAW DFT code. That relaxed each cell's atoms again at its volume, to 0.003 eV/Å, and found its force constants by perturbation theory, at 500 eV and Γ. They were interpolated to 4×4×4 wavevectors, with the long-ranged forces of the Born charges. A mode's diffusivity sums its couplings to the others by the heat flux, and we gave that sum's delta function a Gaussian's standard deviation of 0.96 to 1 meV, which is four spacings of the lower half of the modes. The modes have Bose–Einstein statistics, and the structure is frozen at every temperature. Anharmonicity, the long free paths of sound waves, any electrons' heat and a film's interfaces are left out.", "known_error": "It usually reads low, and it failed its check on films. For about 55 bulk oxide glasses at room temperature, it gave a median 0.8 of the measured value, and 0.65 to 1.1 for eight in ten. About a quarter of those were measured as diffusivities, which we multiplied by our own heat capacities. For 19 oxide and nitride films the median was 0.8 too, but that range was 0.5 to 1.6, and it predicted the changes between one laboratory's films no better than assuming none. In–Zn and In–Ga–Zn oxides read 0.45 to 0.75, and no oxide of Hf or Zr could be checked. Other temperatures are nearly unchecked, and the cold values can be much lower still, as Si₃N₄'s was at 100 K.", "numerical_tests": "In tests on three to fourteen oxide cells each, other k-points, a higher cutoff or HSE06 moved the value at 300 K by under 2%. Twice the atoms moved Al₂O₃'s by 2%, and SiO₂'s by −1 ± 8%. VASP's force constants, with our own sum, agreed within 3% in two cells.", "cautions": ["Some of these results are doubtful; see the notes after them."], "at_300_k_w_per_m_k": 0.669, "its_standard_error_over_the_cells": 0.02, "by_cell_at_300_k_w_per_m_k": {"1": 0.635, "2": 0.625, "3": 0.649, "4": 0.7, "5": 0.652, "6": 0.751}, "thermal_diffusivity_at_300_k_mm2_per_s": 0.284, "by_temperature_w_per_m_k": {"100 K": 0.396, "150 K": 0.508, "200 K": 0.583, "250 K": 0.634, "300 K": 0.669, "400 K": 0.712, "500 K": 0.736, "600 K": 0.75}, "notes_on_the_results": {"cautions": ["In cell 3, the Bragg reflections are near or over our limit for a glass, so there may be some crystalline order.", "In cell 5, some interpolated modes away from Γ are imaginary, and are left out."]}}, "minimum_thermal_conductivity": {"method": "Cahill and Pohl's formula, for comparison, with the speeds of sound from Voigt's averages of VASP's r²SCAN+rVV10 elastic constants. For those a learned potential proposed how the ions follow a strain.", "known_error": "For about 75 oxides and nitrides, the value at 300 K was a median 1.0 times the measured one, and 0.7 to 1.6 for eight in ten. Such cells' Young's moduli average about a fifth under the measured ones, so the speeds are probably a tenth low.", "longitudinal_and_transverse_speeds_km_per_s": [4.5, 2.3], "at_300_k_w_per_m_k": 0.82, "at_high_temperature_w_per_m_k": 0.9}, "thermodynamics": {"method": "Our harmonic sums over the same r²SCAN+rVV10 modes of our DFT code, at constant volume.", "known_error": "They weren't checked against measurements. They leave out anharmonicity, expansion, the glass transition and the configurational entropy.", "heat_capacity_j_per_g_k": {"100 K": 0.166, "150 K": 0.237, "200 K": 0.29, "250 K": 0.33, "300 K": 0.36, "400 K": 0.398, "500 K": 0.42, "600 K": 0.434}, "vibrational_entropy_at_300_k_j_per_k_and_mole_of_atoms": 21.8, "zero_point_energy_mev_per_atom": 66.5}, "vibrations": {"method": "Our sums over the same harmonic r²SCAN+rVV10 modes and Allen–Feldman diffusivities of our DFT code, with the cells pooled. A participation ratio is 1 where all atoms share a mode's energy equally.", "known_error": "They weren't checked against measurements. In four cells of various glasses, VASP's wavenumbers agreed within about 5 cm⁻¹ (root mean square). So small a cell describes the lowest band poorly, and overstates a localised mode's participation ratio.", "columns": ["per cent of the modes", "their mean diffusivity in mm²/s", "per cent of the conductivity at 300 K", "their mean participation ratio at Γ", "per cent of the infrared intensity at Γ, by the Born charges of every cell"], "by_wavenumber_per_cm": {"0 to 100": [12.3, 0.481, 27.0, 0.26, 1.5], "100 to 200": [21.2, 0.359, 33.7, 0.34, 6.4], "200 to 300": [15.3, 0.223, 14.1, 0.35, 12.0], "300 to 400": [12.9, 0.196, 9.3, 0.27, 14.7], "400 to 500": [12.0, 0.206, 7.9, 0.23, 18.2], "500 to 600": [9.9, 0.188, 5.0, 0.19, 13.4], "600 to 700": [6.5, 0.126, 1.8, 0.11, 8.8], "700 to 800": [2.9, 0.117, 0.6, 0.05, 8.6], "800 to 900": [3.6, 0.104, 0.5, 0.07, 9.0], "900 to 1000": [3.0, 0.05, 0.2, 0.04, 6.1], "1000 to 1100": [0.5, 0.027, 0.0, 0.03, 1.4]}}, "dielectric_response": {"method": "Perturbation theory in r²SCAN+rVV10 by our DFT code, on a shifted 2×2×2 mesh, with the ions' part from the harmonic modes at Γ. One soft mode can dominate that part in a cell, so these are medians over every cell.", "known_error": "These weren't themselves checked against measurements. In 356 oxide cells both constants were a median 2% above those of a method in VASP, whose static constant erred by about 25% against measured oxides. That one was 1.6 to 1.8 times too high for five of nine films with much La or Zr, and only 0.4 to 0.6 of the four highest measured constants, those of Nb₂O₅, SrTa₂O₆, LaLuO₃ and a bismuth borate.", "electronic_dielectric_constant": 4.11, "static_dielectric_constant": 13.9, "mean_born_charges_e": {"In": 3.33, "O": -2.08, "Si": 3.26, "W": 5.48}}, "run_times": ["r²SCAN+rVV10 relaxation, perturbation theory with a field and Allen–Feldman sums in our DFT code, 6 runs (104 atoms): 625 to 782 s each on 16 vCPUs (AMD EPYC)."]}